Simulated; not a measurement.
{"formula": "YRh2In2", "space_group": "P2_1/m", "property": "orbital make-up of the electronic states", "method": {"name": "r²SCAN, with Löwdin's projections of the states", "program": "our DFT code", "known_error": "In our tests on 61 crystals, our DFT code and VASP agreed within 0.05 eV on a centre and 1 point on a share nine times in ten, but another choice of orbitals often changes a share by 10 to 60% of itself, and typically moves a centre by 0.1 eV, or by 0.3 for an early metal's d and 0.7 for a metal's p."}, "notes": ["Our DFT code projects the states on free atoms' orbitals, made orthogonal by Löwdin's method, and our own script averages over energy, so counts and shares are approximate.", "A shell's centre is the mean energy of the middle 80% of its filled states, over all its element's atoms, and its marks are the means around their 10% and 90% points. Its count includes its share of the bonds, so a formally empty shell has one too.", "Energies are from the Fermi level, and states are counted down to −12 eV, or −17 for Y 4d, In 5s and In 5p. A shell may have gaps between its marks, so its centre is a mean and needn't be a level. Weight in a distant band can pull a mark far out, and the centre too.", "Densities of states are of both spins, and are converged to about 5%, except beside narrow peaks and in dips. Those at the Fermi level are averaged over about 0.1 eV, so beside a steep edge they take in its tail.", "The rest of the states lies in shells that aren't named, such as most elements' outer s, or in no orbital, as between the atoms. Most metals' empty p shells aren't projected on, so their neighbours' counts and shares take in part of that weight.", "The d shell of Y is wide enough to take in part of the neighbours' states, so its weight in the filled states and at the Fermi level can be too high.", "These states are calculated without spin–orbit coupling, which would split In 5p."], "structure": {"cell": {"a": 5.193, "b": 4.615, "c": 8.873, "beta": 105.28}, "sites": [["Y", "2e", 0.1902, 0.25, 0.2682], ["Rh", "2e", 0.1113, 0.25, 0.9091], ["Rh", "2e", 0.7006, 0.25, 0.529], ["In", "2e", 0.2481, 0.25, 0.6362], ["In", "2e", 0.6489, 0.25, 0.9732]], "relaxed_in": "r²SCAN", "starting_structure": "a calculated one from the Alexandria database"}, "values": {"filled_shells": {"Y 4d": {"electrons_per_atom": 1.9, "centre_eV": -2.58, "lower_mark_eV": -5.7, "upper_mark_eV": -0.5}, "Rh 4d": {"electrons_per_atom": 8.5, "centre_eV": -2.15, "lower_mark_eV": -3.6, "upper_mark_eV": -1.0}, "In 5s": {"electrons_per_atom": 1.1, "centre_eV": -6.08, "lower_mark_eV": -8.1, "upper_mark_eV": -2.4}, "In 5p": {"electrons_per_atom": 2.0, "centre_eV": -2.96, "lower_mark_eV": -6.2, "upper_mark_eV": -0.6}}, "states_at_the_fermi_level_per_eV_per_atom": 0.56, "mean_states_per_eV_per_atom_in_ranges_from_the_fermi_level": {"−1.5 to 0 eV": 0.85, "−0.3 to 0 eV": 0.57, "0 to 0.3 eV": 0.53, "0 to 1.5 eV": 0.44}, "shares_at_the_fermi_level_percent": {"Rh 4d": 38, "In 5p": 31, "Y 4d": 18, "In 5s": 4, "the rest": 9}, "states_at_the_fermi_level_per_eV_per_atom_of_its_element": {"Y 4d": 0.5, "Rh 4d": 0.53, "In 5s": 0.058, "In 5p": 0.43}}, "ground_state": {"method": "r²SCAN", "program": "our DFT code", "energy_above_hull_meV_per_atom": 95, "magnetic_order": "none"}, "notes_on_the_results": {"notes": ["Within 1.5 eV of the Fermi level the density of states, per eV and atom and averaged over about 0.1 eV, is highest (1.99) at −1.40 eV. Within 1.5 eV of the Fermi level it is lowest (0.28) at +1.00 eV."]}, "run_times": {"this_property": ["Our DFT code, r²SCAN single point with density of states (10 atoms, 224 k-points, 1,456-point k-mesh for the density of states): 31 s on 16 vCPUs (AMD EPYC)."]}}